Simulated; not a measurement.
{"formula": "Ti2Ni2Ga", "space_group": "P4/mbm", "property": "Bader charges", "method": {"name": "r²SCAN, with Bader's analysis of the density", "program": "our DFT code", "known_error": "In our tests on over 100 crystals, our DFT code's and VASP's mean charges of an element differed by 0.01 e in the median, and by about 0.3 e at most, in perchlorates, where our DFT code's match a calculation with all the electrons."}, "notes": ["A Bader charge is not an oxidation state: in a salt it's usually smaller, and in an alloy it also counts how the atoms share the space.", "Our own script averages the atoms' charges, and gives any maximum of the density on a bond between two like atoms of a non-metal or metalloid to those atoms.", "Electrons between the atoms, as in an electride, count as an atom's unless the density has a maximum there."], "structure": {"cell": {"a": 6.704, "c": 3.036}, "sites": [["Ti", "4g", 0.1708, 0.6708, 0], ["Ni", "4h", 0.3719, 0.8719, 0.5], ["Ga", "2b", 0, 0, 0.5]], "relaxed_in": "r²SCAN", "starting_structure": "a calculated one from the Open Quantum Materials Database"}, "values": {"mean_charges_e": {"Ti": 1.39, "Ni": -1.19, "Ga": -0.41}, "mean_basin_volumes_Å3": {"Ti": 9.9, "Ni": 15.6, "Ga": 17.3}}, "ground_state": {"method": "r²SCAN", "program": "our DFT code", "energy_above_hull_meV_per_atom": 7, "magnetic_order": "none"}, "notes_on_the_results": {"notes": ["The remaining notes are on the crystal's structure and ground state.", "The crystal lies 7 meV per atom above another structure of this formula, one built by analogy with a form of Ti₂Ni₂In, in space group P4_2/mnm."]}, "run_times": {"this_property": ["Our DFT code, r²SCAN single point with Bader charges (10 atoms, 648 k-points): 40 s on 4 vCPUs (AMD EPYC)."]}}